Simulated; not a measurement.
{"formula": "Y4Ir3Cu", "space_group": "P4/mmm", "property": "Bader charges", "method": {"name": "r²SCAN, with Bader's analysis of the density", "program": "our DFT code", "known_error": "In our tests on over 100 crystals, our DFT code's and VASP's mean charges of an element differed by 0.01 e in the median, and by about 0.3 e at most, in perchlorates, where our DFT code's match a calculation with all the electrons."}, "notes": ["Sites are numbered by element in the order of the structure's list, and are given only where an element's atoms differ by 0.05 e or more.", "A Bader charge is not an oxidation state: in a salt it's usually smaller, and in an alloy it also counts how the atoms share the space.", "Our own script averages the atoms' charges, and gives any maximum of the density on a bond between two like atoms of a non-metal or metalloid to those atoms.", "Electrons between the atoms, as in an electride, count as an atom's unless the density has a maximum there.", "The values leave out spin–orbit coupling."], "caution": "The crystal's structure or ground state is in some doubt; see the notes after the results.", "values": {"mean_charges_e": {"Y": 1.66, "Ir": -1.9, "Cu": -0.94}, "charges_of_unlike_sites_e": {"Ir1": -1.72, "Ir2": -2.06, "Ir3": -1.92}, "mean_basin_volumes_Å3": {"Y": 14.3, "Ir": 27.8, "Cu": 20.5}}, "structure": {"cell": {"a": 4.84, "c": 6.877}, "sites": [["Y", "4i", 0, 0.5, 0.2474], ["Ir", "1a", 0, 0, 0], ["Ir", "1b", 0, 0, 0.5], ["Ir", "1c", 0.5, 0.5, 0], ["Cu", "1d", 0.5, 0.5, 0.5]], "relaxed_in": "r²SCAN", "starting_structure": "a calculated one from the Alexandria database"}, "ground_state": {"method": "r²SCAN", "program": "our DFT code", "energy_above_hull_meV_per_atom": 32, "magnetic_order": "ferromagnetic", "kind_of_order_is_decided_in_this_method": false}, "notes_on_the_results": {"notes": ["The remaining notes are on the crystal's structure and ground state.", "The magnetic order is undecided, since the lowest states are too close to rank with confidence. DFT often gives a metal weak moments that the real one lacks, so this one's may not be real."]}, "run_times": {"this_property": ["Our DFT code, r²SCAN single point with Bader charges (8 atoms, 500 k-points, spin-polarised): 44 s on 4 vCPUs (AMD EPYC)."]}}